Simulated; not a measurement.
{"formula": "Cu3NbSe4", "space_group": "P-43m", "property": "the gap, split-off energies, and Rashba and valley splittings of an insulator", "method": {"name": "a study of the band edges with spin–orbit coupling, starting from the crystal as relaxed in r²SCAN", "program": "dft", "settings": {"functional": "r2SCAN"}, "run_in": "r²SCAN with spin–orbit coupling", "as_run": ["The DFT code calculated the crystal again in r²SCAN with spin–orbit coupling, self-consistently and with no atom moved."], "in_general": "The DFT code finds the band edges self-consistently with spin–orbit coupling, on the ground state's structure. A Rashba or other linear coefficient is half the slope at which the spins' branches part, from where time reversal joins them. In r²SCAN, split-off energies lie typically 5% under the measurements in Carrier and Wei (arXiv:cond-mat/0403409). One giant Rashba splitting matches Sakano's photoemission (arXiv:1205.3005). The gaps are too narrow. The DFT code gives the levels and spins. Our own scripts take their differences and slopes, and take the crystal field out of a split-off energy by Hopfield's model."}, "notes": ["The DFT code calculated the crystal again in r²SCAN with spin–orbit coupling, self-consistently and with no atom moved."], "values": {"band_gap_with_spin–orbit_coupling_in_r²SCAN_in_eV": 1.52, "split-off_energy_of_the_valence_edge_in_r²SCAN_in_eV": 0.052, "spin_splitting_at_the_valence_edge_in_r²SCAN_in_meV": 0, "linear_coefficient_of_the_valence_edge's_spin_splitting_in_r²SCAN_in_eV_Å": null, "share_of_Rashba's_pattern_in_the_valence_edge's_spins_in_r²SCAN_in_%": null, "share_of_the_valence_edge's_spins_on_one_axis_in_r²SCAN_in_%": null, "overall_share_of_the_valence_edge's_spins_on_one_axis_in_r²SCAN_in_%": null, "split-off_energy_of_the_conduction_edge_in_r²SCAN_in_eV": null, "spin_splitting_at_the_conduction_edge_in_r²SCAN_in_meV": 0, "linear_coefficient_of_the_conduction_edge's_spin_splitting_in_r²SCAN_in_eV_Å": 0.06, "share_of_Rashba's_pattern_in_the_conduction_edge's_spins_in_r²SCAN_in_%": 0, "share_of_the_conduction_edge's_spins_on_one_axis_in_r²SCAN_in_%": 50, "overall_share_of_the_conduction_edge's_spins_on_one_axis_in_r²SCAN_in_%": 33, "valley_splitting_of_the_valence_edge_in_r²SCAN_in_meV": 0}, "structure": {"cell": {"a": 5.663}, "sites": [["Cu", "3c", 0, 0.5, 0.5], ["Nb", "1b", 0.5, 0.5, 0.5], ["Se", "4e", 0.2505, 0.2505, 0.2505]], "relaxed_in": "r²SCAN", "starting_structure": "a calculated one from the Materials Project"}, "notes_on_the_results": {"notes": ["Band gap with the coupling: 1.52 eV, indirect, from R to X, against 1.54 eV without it.", "Without the coupling, the valence edge at R is a threefold level. With it, the edge there is fourfold, counting spins, and a twofold level lies 52 meV lower, which is the split-off energy.", "Without the coupling, the conduction edge isn't a threefold level that lies clear of the other bands, so it gets no split-off energy.", "Spins at the valence edge: the band's two branches lie within 1 meV of each other. At R the level is fourfold, or nearly, so no one linear coefficient describes it.", "Spins at the conduction edge: the band's two branches lie within 1 meV of each other. Near X they part by 2αk, with a linear coefficient α of 0.06 eV Å across [1 0 0] and next to nothing along it. The spins turn the opposite way to k as k goes round the point, in Dresselhaus's pattern. Their component along any one axis makes up at most 50% of their squared length, with each direction of k weighted by its splitting squared. The points that are equivalent to it, or nearly, have other axes, and over them all the share is 33%. Rashba's pattern makes up 0% of the spins' squared length, with the same weights."]}, "run_times": {"this_calculation": ["r²SCAN+SOC single point with band energies (8 atoms, 54 k-points, with a search for the band edges over many further k-points): 26 s on 16 vCPUs (AMD EPYC)."]}}